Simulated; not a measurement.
{"formula": "C15H14N2OSe", "space_group": "P-1", "property": "orbital make-up of the electronic states", "method": {"name": "r²SCAN+rVV10, with Löwdin's projections of the states", "program": "our DFT code", "known_error": "In our tests on 61 crystals, our DFT code and VASP agreed within 0.05 eV on a centre and 1 point on a share nine times in ten, but another choice of orbitals often changes a share by 10 to 60% of itself, and typically moves a centre by 0.1 eV, or by 0.3 for an early metal's d and 0.7 for a metal's p."}, "notes": ["Our DFT code projects the states on free atoms' orbitals, made orthogonal by Löwdin's method, and our own script averages over energy, so counts and shares are approximate.", "A shell's centre is the mean energy of the middle 80% of its filled states, over all its element's atoms, and its marks are the means around their 10% and 90% points. Its count includes its share of the bonds, so a formally empty shell has one too.", "Energies are from the valence-band top, and states are counted down to −12 eV. A shell may have gaps between its marks, so its centre is a mean and needn't be a level. Weight in a distant band can pull a mark far out, and the centre too.", "The shares of the highest filled and the lowest empty state are means over any states that are degenerate with them. Those within 0.3 eV can differ, since a flatter band nearby can outweigh that state.", "The rest of the states lies in shells that aren't named, such as most elements' outer s, or in no orbital, as between the atoms.", "These states are calculated without spin–orbit coupling, which would split Se 4p."], "caution": "Some of these results are doubtful; see the notes after them.", "values": {"filled_shells": {"C 2p": {"electrons_per_atom": 2.7, "centre_eV": -6.06, "lower_mark_eV": -9.8, "upper_mark_eV": -2.3}, "H 1s": {"electrons_per_atom": 0.6, "centre_eV": -6.71, "lower_mark_eV": -10.0, "upper_mark_eV": -4.3}, "O 2p": {"electrons_per_atom": 4.1, "centre_eV": -5.73, "lower_mark_eV": -9.1, "upper_mark_eV": -2.3}, "N 2p": {"electrons_per_atom": 2.8, "centre_eV": -6.96, "lower_mark_eV": -10.3, "upper_mark_eV": -2.8}, "Se 4p": {"electrons_per_atom": 4.4, "centre_eV": -1.61, "lower_mark_eV": -5.2, "upper_mark_eV": -0.2}}, "shares_within_0.3_eV_of_the_valence_band_top_percent": {"C 2p": 48, "Se 4p": 41, "N 2p": 7, "O 2p": 2, "H 1s": 1, "the rest": 2}, "shares_within_0.3_eV_of_the_conduction_band_bottom_percent": {"C 2p": 81, "N 2p": 11, "H 1s": 2, "Se 4p": 1, "O 2p": 1, "the rest": 4}, "shares_of_the_highest_filled_state_percent": {"Se 4p": 44, "C 2p": 44, "N 2p": 7, "O 2p": 2, "H 1s": 1, "the rest": 2}, "shares_of_the_lowest_empty_state_percent": {"C 2p": 79, "N 2p": 13, "H 1s": 2, "Se 4p": 1, "O 2p": 1, "the rest": 4}}, "structure": {"cell": {"a": 7.895, "b": 8.839, "c": 9.656, "alpha": 96.37, "beta": 105.74, "gamma": 96.64}, "sites": [["C", "2i", 0.0134, 0.2067, 0.4425], ["C", "2i", 0.0482, 0.3262, 0.5606], ["C", "2i", 0.0943, 0.0132, 0.3094], ["C", "2i", 0.1245, 0.8417, 0.6835], ["C", "2i", 0.1462, 0.4496, 0.1908], ["C", "2i", 0.1822, 0.0538, 0.8949], ["C", "2i", 0.2078, 0.3493, 0.6657], ["C", "2i", 0.2861, 0.7758, 0.7371], ["C", "2i", 0.305, 0.1357, 0.5444], ["C", "2i", 0.3378, 0.7424, 0.8802], ["C", "2i", 0.3369, 0.2514, 0.6569], ["C", "2i", 0.3886, 0.7361, 0.645], ["C", "2i", 0.4102, 0.3635, 0.164], ["C", "2i", 0.487, 0.6736, 0.9284], ["C", "2i", 0.461, 0.3331, 0.3071], ["H", "2i", 0.0535, 0.6027, 0.4359], ["H", "2i", 0.0376, 0.5, 0.126], ["H", "2i", 0.095, 0.3391, 0.2166], ["H", "2i", 0.1477, 0.1696, 0.8955], ["H", "2i", 0.1618, 0.0078, 0.9907], ["H", "2i", 0.2122, 0.5294, 0.2911], ["H", "2i", 0.2367, 0.4415, 0.7564], ["H", "2i", 0.2594, 0.7684, 0.954], ["H", "2i", 0.3208, 0.0551, 0.897], ["H", "2i", 0.3518, 0.7625, 0.5344], ["H", "2i", 0.397, 0.0578, 0.5308], ["H", "2i", 0.3849, 0.3614, 0.3816], ["H", "2i", 0.4639, 0.2674, 0.7396], ["H", "2i", 0.4737, 0.354, 0.9621], ["O", "2i", 0.2649, 0.4287, 0.105], ["N", "2i", 0.0711, 0.9596, 0.7612], ["N", "2i", 0.1461, 0.115, 0.4364], ["Se", "2i", 0.2232, 0.8727, 0.2501]], "relaxed_in": "r²SCAN+rVV10", "starting_structure": "a measured one from the Crystallography Open Database"}, "ground_state": {"method": "r²SCAN+rVV10", "program": "our DFT code", "energy_above_hull_meV_per_atom": 208, "magnetic_order": "none"}, "notes_on_the_results": {"notes": ["What a shell has below the lowest energy that is counted, as in the 2s bands of N, O and F, is left out, so its count can be short. That limit may run through a band here, so the marks and centres of H 1s and N 2p may depend on it.", "The remaining notes are on the crystal's structure and ground state.", "Its volume ends 5% smaller than in the measured structure from which it began. The calculation leaves out thermal and zero-point expansion.", "In our tests on crystals of molecules, so narrow a gap in r²SCAN+rVV10 was typically 25 to 40% narrower than HSE06's, which may itself be too narrow."]}, "run_times": {"this_property": ["Our DFT code, r²SCAN+rVV10 single point with density of states (66 atoms, 36 k-points, 336-point k-mesh for the density of states): 2.3 min on 16 vCPUs (AMD EPYC)."]}}